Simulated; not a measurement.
{"series": "recombinative desorption, as the top layers change (reaction: H* + H* → H₂(g); crystal: Ge; face: (001)-2×1; cover of the other sites: none; site: neighbouring atoms of two dimers in one row)", "what_changes": "the top layers", "about": "These values are gathered from the members' own records, and the series may have further members that aren't given here. A pair of members is compared in the methods that have both. The methods disagree on it if two put it in opposite orders, each by more than any stated margin, and it's otherwise too close to tell if one is within that margin. Signs are counted likewise. A percentage is null where the mean size is within the margin. Agreement between methods doesn't show that they're right.", "quantities": [{"quantity": "the barrier from the lowest earlier minimum on the surface to the saddle, in eV", "methods_and_checks": ["Plane-wave PAW DFT on slabs in the DFT code, with no zero-point terms. A learned potential proposed the structures, r²SCAN+rVV10 converged them, and any other method is a single point on those. This sort of step missed our check against measurements. Against 6 measured barriers to the desorption of H₂ from Si, Ge and diamond, and of HCl and HBr from Ge, with zero-point terms added and the lowest of our mechanisms for each, r²SCAN+rVV10 was off by 0.33 eV on average (15% of their mean size), and too high in 4. On the same structures the error was 0.34 eV (15%) in HSE06-D3(BJ), 0.43 eV (19%) in rev-vdW-DF2, 0.49 eV (21%) in RPBE. Of 8 differences over 0.3 eV between those cases, r²SCAN+rVV10 had the right sign in 8, and was off by 0.63 eV (39%) on average. Most of the references rest on desorption peaks with an assumed prefactor, and are uncertain by about 15%. The largest misses, on diamond, are each for one mechanism. RPBE has no dispersion term, so can put a state that dispersion binds, as it does a large adsorbed molecule, far too high. The methods' agreement is therefore also counted without it."], "members": [{"member": "the crystal's own, at neighbouring atoms of two dimers in one row (Ge–H and Ge–H)", "r²SCAN+rVV10": 1.53, "HSE06-D3(BJ)": 1.61, "rev-vdW-DF2": 1.26, "RPBE": 1.3}, {"member": "with its top layer of Si, at neighbouring atoms of two dimers in one row (Si–H and Si–H)", "note": "Its own record lists a doubt. In one of its states a bare dimer is flat, and the methods disagree on what that costs.", "r²SCAN+rVV10": 2.27, "HSE06-D3(BJ)": 2.25, "rev-vdW-DF2": 1.99, "RPBE": 2.04}], "agreement": {"margin": 0.03, "all methods but RPBE": {"on_each_member's_sign": {"agree": 2, "disagree": 0}, "on_each_pair's_order": {"agree": 1, "disagree": 0}}, "all methods": {"on_each_member's_sign": {"agree": 2, "disagree": 0}, "on_each_pair's_order": {"agree": 1, "disagree": 0}}, "HSE06-D3(BJ) against r²SCAN+rVV10": {"on_each_member's_sign": {"agree": 2, "disagree": 0}, "on_each_pair's_order": {"agree": 1, "disagree": 0}, "mean_difference": 0.03, "mean_absolute_difference_as_percent_of_the_mean_size": 2.6, "mean_absolute_difference_in_changes_between_members_as_percent_of_their_mean_size": 13.5}, "rev-vdW-DF2 against r²SCAN+rVV10": {"on_each_member's_sign": {"agree": 2, "disagree": 0}, "on_each_pair's_order": {"agree": 1, "disagree": 0}, "mean_difference": -0.275, "mean_absolute_difference_as_percent_of_the_mean_size": 14.5, "mean_absolute_difference_in_changes_between_members_as_percent_of_their_mean_size": 1.4}, "RPBE against r²SCAN+rVV10": {"on_each_member's_sign": {"agree": 2, "disagree": 0}, "on_each_pair's_order": {"agree": 1, "disagree": 0}, "mean_difference": -0.23, "mean_absolute_difference_as_percent_of_the_mean_size": 12.1, "mean_absolute_difference_in_changes_between_members_as_percent_of_their_mean_size": 0.0}}}, {"quantity": "the largest rise on the whole way from the reactants to the products, any desorption included, in eV", "methods_and_checks": ["Plane-wave PAW DFT on slabs in the DFT code, with no zero-point terms. A learned potential proposed the structures, r²SCAN+rVV10 converged them, and any other method is a single point on those. This sort of step missed our check against measurements. Against 6 measured barriers to the desorption of H₂ from Si, Ge and diamond, and of HCl and HBr from Ge, with zero-point terms added and the lowest of our mechanisms for each, r²SCAN+rVV10 was off by 0.33 eV on average (15% of their mean size), and too high in 4. On the same structures the error was 0.34 eV (15%) in HSE06-D3(BJ), 0.43 eV (19%) in rev-vdW-DF2, 0.49 eV (21%) in RPBE. Of 8 differences over 0.3 eV between those cases, r²SCAN+rVV10 had the right sign in 8, and was off by 0.63 eV (39%) on average. Most of the references rest on desorption peaks with an assumed prefactor, and are uncertain by about 15%. The largest misses, on diamond, are each for one mechanism. RPBE has no dispersion term, so can put a state that dispersion binds, as it does a large adsorbed molecule, far too high. The methods' agreement is therefore also counted without it."], "members": [{"member": "the crystal's own, at neighbouring atoms of two dimers in one row (Ge–H and Ge–H)", "r²SCAN+rVV10": 1.53, "HSE06-D3(BJ)": 1.61, "rev-vdW-DF2": 1.26, "RPBE": 1.3}, {"member": "with its top layer of Si, at neighbouring atoms of two dimers in one row (Si–H and Si–H)", "note": "Its own record lists a doubt. In one of its states a bare dimer is flat, and the methods disagree on what that costs.", "r²SCAN+rVV10": 2.27, "HSE06-D3(BJ)": 2.25, "rev-vdW-DF2": 1.99, "RPBE": 2.04}], "agreement": {"margin": 0.03, "all methods but RPBE": {"on_each_member's_sign": {"agree": 2, "disagree": 0}, "on_each_pair's_order": {"agree": 1, "disagree": 0}}, "all methods": {"on_each_member's_sign": {"agree": 2, "disagree": 0}, "on_each_pair's_order": {"agree": 1, "disagree": 0}}, "HSE06-D3(BJ) against r²SCAN+rVV10": {"on_each_member's_sign": {"agree": 2, "disagree": 0}, "on_each_pair's_order": {"agree": 1, "disagree": 0}, "mean_difference": 0.03, "mean_absolute_difference_as_percent_of_the_mean_size": 2.6, "mean_absolute_difference_in_changes_between_members_as_percent_of_their_mean_size": 13.5}, "rev-vdW-DF2 against r²SCAN+rVV10": {"on_each_member's_sign": {"agree": 2, "disagree": 0}, "on_each_pair's_order": {"agree": 1, "disagree": 0}, "mean_difference": -0.275, "mean_absolute_difference_as_percent_of_the_mean_size": 14.5, "mean_absolute_difference_in_changes_between_members_as_percent_of_their_mean_size": 1.4}, "RPBE against r²SCAN+rVV10": {"on_each_member's_sign": {"agree": 2, "disagree": 0}, "on_each_pair's_order": {"agree": 1, "disagree": 0}, "mean_difference": -0.23, "mean_absolute_difference_as_percent_of_the_mean_size": 12.1, "mean_absolute_difference_in_changes_between_members_as_percent_of_their_mean_size": 0.0}}}, {"quantity": "the reaction energy, in eV", "methods_and_checks": ["Plane-wave PAW DFT on slabs in the DFT code, with no zero-point terms. A learned potential proposed the structures, r²SCAN+rVV10 converged them, and any other method is a single point on those. This sort of step missed our check against measurements. Against 6 measured barriers to the desorption of H₂ from Si, Ge and diamond, and of HCl and HBr from Ge, with zero-point terms added and the lowest of our mechanisms for each, r²SCAN+rVV10 was off by 0.33 eV on average (15% of their mean size), and too high in 4. On the same structures the error was 0.34 eV (15%) in HSE06-D3(BJ), 0.43 eV (19%) in rev-vdW-DF2, 0.49 eV (21%) in RPBE. Of 8 differences over 0.3 eV between those cases, r²SCAN+rVV10 had the right sign in 8, and was off by 0.63 eV (39%) on average. Most of the references rest on desorption peaks with an assumed prefactor, and are uncertain by about 15%. The largest misses, on diamond, are each for one mechanism. RPBE has no dispersion term, so can put a state that dispersion binds, as it does a large adsorbed molecule, far too high. The methods' agreement is therefore also counted without it."], "members": [{"member": "the crystal's own, at neighbouring atoms of two dimers in one row (Ge–H and Ge–H)", "r²SCAN+rVV10": 1.01, "HSE06-D3(BJ)": 0.96, "rev-vdW-DF2": 0.63, "RPBE": 0.47}, {"member": "with its top layer of Si, at neighbouring atoms of two dimers in one row (Si–H and Si–H)", "note": "Its own record lists a doubt. In one of its states a bare dimer is flat, and the methods disagree on what that costs.", "r²SCAN+rVV10": 1.98, "HSE06-D3(BJ)": 1.85, "rev-vdW-DF2": 1.42, "RPBE": 1.31}], "agreement": {"margin": 0.03, "all methods but RPBE": {"on_each_member's_sign": {"agree": 2, "disagree": 0}, "on_each_pair's_order": {"agree": 1, "disagree": 0}}, "all methods": {"on_each_member's_sign": {"agree": 2, "disagree": 0}, "on_each_pair's_order": {"agree": 1, "disagree": 0}}, "HSE06-D3(BJ) against r²SCAN+rVV10": {"on_each_member's_sign": {"agree": 2, "disagree": 0}, "on_each_pair's_order": {"agree": 1, "disagree": 0}, "mean_difference": -0.09, "mean_absolute_difference_as_percent_of_the_mean_size": 6.0, "mean_absolute_difference_in_changes_between_members_as_percent_of_their_mean_size": 8.2}, "rev-vdW-DF2 against r²SCAN+rVV10": {"on_each_member's_sign": {"agree": 2, "disagree": 0}, "on_each_pair's_order": {"agree": 1, "disagree": 0}, "mean_difference": -0.47, "mean_absolute_difference_as_percent_of_the_mean_size": 31.4, "mean_absolute_difference_in_changes_between_members_as_percent_of_their_mean_size": 18.6}, "RPBE against r²SCAN+rVV10": {"on_each_member's_sign": {"agree": 2, "disagree": 0}, "on_each_pair's_order": {"agree": 1, "disagree": 0}, "mean_difference": -0.605, "mean_absolute_difference_as_percent_of_the_mean_size": 40.5, "mean_absolute_difference_in_changes_between_members_as_percent_of_their_mean_size": 13.4}}}]}